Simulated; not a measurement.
{"formula": "ZrSnTe3", "space_group": "Pnma", "property": "band gap under pressure", "method": {"name": "r²SCAN+rVV10, from cells of slightly less and more volume with the shape and atoms relaxed, at 0 K", "program": "dft", "known_error": "In our tests of r²SCAN on nine mostly stiff crystals without moments, the gap's dE/d ln V was on average 1.0 eV from the measured one and its dE/dP 7 meV per GPa, though a soft crystal's error per GPa can be many times that."}, "notes": ["Its molecules, chains or layers are only weakly bound to one another, so the modulus, and any slope per GPa, is rough.", "The remaining notes are on the crystal's structure and ground state.", "The ground state's band edges weren't searched for again with spin–orbit coupling, so its gap with that may be too wide. The ground state's two gaps alone don't show whether spin–orbit coupling has inverted the bands.", "With spin–orbit coupling a gap in r²SCAN+rVV10 is usually too narrow, unless the bands are inverted, so it needn't be nearer the real one than the gap without."], "caution": "Some of these results are doubtful; see the notes after them.", "values": {"gap_slope_with_pressure_meV_per_GPa": -56.2, "gap_slope_with_log_volume_eV": 1.25, "least_direct_gap_slope_with_log_volume_eV": 1.27, "hydrostatic_bulk_modulus_GPa": 22.2}, "structure": {"cell": {"a": 10.411, "b": 4.1, "c": 15.469}, "sites": [["Zr", "4c", 0.1569, 0.25, 0.0465], ["Sn", "4c", 0.0573, 0.25, 0.6588], ["Te", "4c", 0.0151, 0.25, 0.8857], ["Te", "4c", 0.1692, 0.25, 0.4809], ["Te", "4c", 0.2647, 0.25, 0.2197]], "relaxed_in": "r²SCAN+rVV10", "starting_structure": "a guess, made by putting other elements into another crystal's structure, and relaxing or resizing it with learned potentials"}, "ground_state": {"method": "r²SCAN+rVV10", "program": "dft", "energy_above_hull_meV_per_atom": 22, "band_gap_eV": 0.37, "band_gap_with_spin_orbit_eV": 0.21, "magnetic_order": "none"}, "notes_on_the_results": {"notes": ["With 1% less and more volume (steps of 0.01 in ln V), and the shape and atoms relaxed, the pressure changes by +0.24 and −0.21 GPa, which is a bulk modulus of 22.2 GPa. Each 1% of volume changes a by 0.39%, b by 0.16% and c by 0.46%.", "The r²SCAN+rVV10 gap changes by −13 meV when squeezed and by +12 meV when stretched, so dE/d ln V is 1.25 eV and dE/dP is −56.2 meV per GPa.", "The least direct gap changes by −13 meV when squeezed and by +12 meV when stretched, so its dE/d ln V is 1.27 eV and its dE/dP is −57.2 meV per GPa.", "Spin–orbit coupling may invert the bands, and these values, which leave it out, could then be far off.", "The remaining notes are on the crystal's structure and ground state.", "In r²SCAN+rVV10, a gap as narrow as this crystal's is often half the real one, or less."]}, "run_times": {"this_property": ["r²SCAN+rVV10 relaxation in a fixed cell, 8 runs (20 atoms, 60 k-points): from 13 s (1 step) to 58 s (6 steps) on 16 vCPUs, summing to 3.9 min.", "r²SCAN+rVV10 single point with band energies, 3 runs (20 atoms, 32 k-points, bands at 53 k-points): 17 to 31 s each on 16 vCPUs, summing to 74 s.", "Together these used 82 vCPU-minutes."]}}